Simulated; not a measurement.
{"formula": "Mn3ICl7", "space_group": "Cm", "property": "relaxed structure and formation energy", "method": {"name": "r²SCAN+U+rVV10 (U = 1.7 eV on Mn)", "program": "dft", "known_error": "On oxides and halides with a U in our tests, it missed measured formation enthalpies by 0.03 eV per atom and volumes by 2% on average. Its competing phases and elements may have used any of our builds. Put on one zero, their energies agreed within 0.13 meV per atom in nine of ten, but about one magnetic run in fifty ended in another state."}, "notes": ["A learned potential took the relaxation's first steps, and DFT finished it. No distortion of lower symmetry was looked for, except any that an order of spins or orbitals brings, so the crystal may be unstable against one.", "The values with spin–orbit coupling rest on a further run, with no atom moved and the spins started along c. All the others leave it out.", "The hull is built from a list of measured and predicted phases of these elements, in the same method. Most of those were relaxed by a learned potential and then loosely by DFT, which in a few left the potential's cell as it was.", "The energies of the metals with a U, and of O₂, F₂ and Cl₂, each have a shift that is fitted to measured formation enthalpies.", "The states at the Fermi level are averaged over about 0.1 eV.", "A label such as Mn1 counts that element's sites, in the structure's order.", "The formation energy is relative to Mn's fitted energy, solid I₂ and Cl₂'s fitted energy.", "Our list of phases has no other structure of this formula, so none was compared.", "r²SCAN+U+rVV10 can choose the wrong magnetic order, or give one to a crystal that really has none."], "caution": "Some of these results are doubtful; see the notes after them.", "values": {"formation_energy_eV_per_atom": -1.241, "energy_above_hull_meV_per_atom": 133, "band_gap_eV": 0.0, "states_at_fermi_level_per_eV_per_atom": 0.18, "unenhanced_sommerfeld_coefficient_mJ_per_K2_per_mol_of_atoms": 0.42, "density_g_per_cm3": 3.27, "volume_Å3_per_atom": 24.94, "magnetic_order": "ferrimagnetic", "kind_of_order_is_decided_in_this_method": false, "net_moment_μB_per_formula_unit": 5.0, "formation_energy_with_spin_orbit_eV_per_atom": -1.241, "band_gap_with_spin_orbit_eV": 0.0, "states_at_fermi_level_with_spin_orbit_per_eV_per_atom": 0.18, "dimensions_of_bonding": 2, "is_polar": true, "nearest_neighbours_Å": {"Mn–Cl": 2.29, "Mn–I": 2.8}, "neighbours": {"Mn1": "5 Cl (4 at 2.29 and 1 at 2.75 Å) and 1 I at 3.07 Å [MnCl₅I octahedron, uneven bonds, angles 88 to 95°]", "Mn2": "5 Cl at 2.40 to 2.58 Å and 1 I at 2.80 Å [MnCl₅I octahedron, angles 88 to 95°]", "I": "3 Mn (2 at 2.80 and 1 at 3.07 Å)", "Cl1": "3 Mn (2 at 2.48 and 1 at 2.75 Å)", "Cl2 and Cl3": "2 Mn at 2.40 to 2.41 Å (94 to 100° apart)", "Cl4 and Cl5": "2 Mn (1 at 2.29 and 1 at 2.57 to 2.58 Å) (97 to 101° apart)"}, "shortest_distances_of_other_pairs_Å": {"Mn–Mn": 3.51}, "lowest_mixture_of_other_formulas": [{"formula": "MnCl2", "space_group": "R-3m", "share_of_atoms": 0.818, "formation_energy_eV_per_atom": -1.635, "structure_is_from": "the Materials Project"}, {"formula": "ICl", "space_group": "P2_1/c", "share_of_atoms": 0.182, "formation_energy_eV_per_atom": -0.195, "structure_is_from": "the Materials Project"}], "energy_above_that_mixture_meV_per_atom": 133}, "structure": {"cell": {"a": 12.941, "b": 7.178, "c": 7.034, "beta": 122.88}, "sites": [["Mn", "2a", 0, 0, 0], ["Mn", "4b", 0.2461, 0.2442, 0.0004], ["I", "2a", 0.7188, 0, 0.6758], ["Cl", "2a", 0.2526, 0, 0.2554], ["Cl", "2a", 0.2483, 0, 0.7689], ["Cl", "2a", 0.7434, 0, 0.2184], ["Cl", "4b", 0.0099, 0.226, 0.7812], ["Cl", "4b", 0.4817, 0.2746, 0.2111]], "relaxed_in": "r²SCAN+U+rVV10 (U = 1.7 eV on Mn)", "before_relaxation": {"source": "a calculated one from the Alexandria database", "space_group": "Cm", "cell": {"a": 13.129, "b": 7.204, "c": 7.464, "beta": 119.1}, "sites": [["Mn", "2a", 0, 0, 0], ["Mn", "4b", 0.2484, 0.2463, 0.0009], ["I", "2a", 0.7362, 0, 0.7031], ["Cl", "2a", 0.2442, 0, 0.2321], ["Cl", "2a", 0.2582, 0, 0.798], ["Cl", "2a", 0.7398, 0, 0.1971], ["Cl", "4b", 0.0258, 0.2251, 0.8096], ["Cl", "4b", 0.4713, 0.2756, 0.1886]]}}, "notes_on_the_results": {"notes": ["Through its 1 I and 5 Cl, each Mn shares edges with 4 Mn.", "The strongest bonds, judged by their lengths, form layers, and the shortest contact between those is I–Cl at 3.40 Å.", "The magnetic order is undecided, since the lowest states are too close to rank with confidence.", "Occupations of the d shells' natural orbitals, out of 1 for each spin, with U = 1.7 eV on Mn: Mn1, majority 1.00 × 3, 0.99, 0.62 and minority 0.27, 0.12, 0.08, 0.06, 0.05; Mn2, majority 1.00 × 3, 0.99, 0.88 and minority 0.15, 0.11, 0.04, 0.03, 0.02.", "The electrons with a U may settle in several states, and this is the lowest that a search found in this cell.", "The crystal comes out as a metal with its U, which suits insulators: a U favours moments, and an order of charges or orbitals that would open a gap can be missed."]}, "run_times": {"relaxation_and_ground_state": ["The learned potential PET-OMat, first guess at the structure, which DFT may not use (11 atoms): 12 s on 4 vCPUs (AMD EPYC).", "r²SCAN+U+rVV10 single point, 4 runs (11 atoms, spin-polarised): from 24 s (24 k-points, light settings) to 53 s (30 k-points) on 4 vCPUs (Intel Xeon), summing to 2.5 min.", "r²SCAN+U+rVV10 single point, 21 runs (spin-polarised, light settings): from 9 s (11 atoms, 120 k-points) to 47 s (22 atoms, 64 k-points) on 16 vCPUs, summing to 9.6 min.", "r²SCAN+U+rVV10 search for the lowest filling of the orbitals, 2 runs (11 atoms, 2×2×2 k-mesh, spin-polarised, light settings): 39 to 52 s each on 4 vCPUs (Intel Xeon).", "r²SCAN+U+rVV10 relaxation, 7 runs (spin-polarised): from 55 s (11 atoms, 144 k-points, 8 steps) to 2.4 min (22 atoms, 72 k-points, 8 steps) on 16 vCPUs (Intel Xeon), summing to 9.3 min.", "r²SCAN+U+rVV10 single point with band energies, 2 runs (11 atoms, 336 k-points, spin-polarised): 49 s (bands at 24 k-points) and 1.8 min (bands at 218 k-points) on 16 vCPUs (Intel Xeon).", "r²SCAN+U+rVV10 single point with density of states (11 atoms, 4×4×4 k-mesh, 8×8×8 k-mesh for the density of states, spin-polarised): 17 s on 16 vCPUs (AMD EPYC).", "r²SCAN+U+rVV10+SOC single point with density of states (11 atoms, 4×4×4 k-mesh, 8×8×8 k-mesh for the density of states): 56 s on 16 vCPUs (AMD EPYC).", "Together these used 6.3 vCPU-hours."]}}